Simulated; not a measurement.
{"material": "amorphous Ti₆₀Zr₂₈Mg₁₂ oxide", "nominal_atomic_percent": {"Mg": 4.17, "O": 65.28, "Ti": 20.83, "Zr": 9.72}, "how_its_cells_were_made": "The learned potential PET-MAD-S 1.6 cooled 6 melts of about 101 atoms (starting temperature 3300 to 4000 K) at 73 to 89 K/ps, with its pressure corrected to DFT's, to 45% of their starting temperature, and then to 300 K in a few ps. VASP, in r²SCAN+rVV10 without spin, then relaxed each glass's atoms and volume at 0 K. Springs kept the hot anions from pairing. So fast a quench leaves more disorder than a real glass has, and the composition may really crystallise or unmix.", "cell": "Number 6 of 6. One cell's values scatter about the glass's.", "atoms_in_the_cell": {"Mg": 4, "O": 66, "Ti": 21, "Zr": 10}, "structure": {"method": "A learned potential's quench, last relaxed in r²SCAN+rVV10 by our DFT code.", "cubic_cell_side_angstrom": 10.489, "positions_angstrom": {"Mg": [[8.51, 6.12, 8.16], [4.75, 1.38, 6.8], [2.01, 1.57, 5.3], [4.62, 3.42, 9.63]], "O": [[3.66, 7.17, 1.66], [0.05, 10.08, 8.23], [7.18, 4.54, 1.46], [3.59, 3.0, 6.41], [8.97, 4.71, 6.91], [3.17, 8.86, 6.12], [4.27, 3.48, 3.71], [6.07, 10.21, 3.85], [9.03, 8.05, 7.41], [9.63, 5.1, 3.79], [2.11, 1.18, 7.44], [6.26, 4.68, 6.42], [4.3, 1.89, 1.98], [0.9, 3.14, 5.91], [6.22, 2.7, 0.31], [2.62, 10.25, 0.59], [6.88, 2.32, 3.01], [8.58, 9.19, 2.68], [4.32, 1.08, 9.97], [3.82, 0.59, 5.19], [1.74, 2.64, 1.17], [1.02, 7.26, 2.09], [0.82, 9.82, 2.47], [2.7, 2.9, 9.24], [7.86, 0.96, 6.78], [0.31, 3.45, 8.49], [6.17, 10.23, 0.78], [5.06, 7.63, 4.09], [6.84, 7.08, 7.59], [3.67, 9.57, 2.7], [9.52, 1.07, 3.44], [5.75, 2.5, 8.21], [9.12, 0.41, 0.7], [1.67, 1.91, 3.44], [0.76, 5.77, 5.6], [2.02, 4.82, 3.21], [4.08, 5.52, 5.36], [2.06, 7.64, 10.39], [6.09, 2.28, 5.59], [8.61, 2.93, 5.29], [2.94, 9.73, 8.52], [6.93, 7.57, 2.18], [10.31, 7.87, 4.29], [0.71, 1.28, 10.04], [7.31, 7.25, 10.11], [2.37, 5.15, 7.63], [3.95, 4.61, 1.47], [4.56, 5.47, 9.65], [2.46, 7.1, 4.24], [0.82, 10.32, 5.38], [7.58, 7.03, 4.67], [4.36, 7.03, 7.37], [5.85, 8.84, 6.04], [7.91, 9.95, 9.16], [8.34, 9.68, 5.06], [8.23, 2.08, 9.14], [10.21, 6.37, 9.12], [9.92, 8.48, 10.47], [9.67, 3.29, 0.61], [1.28, 7.99, 7.4], [7.5, 4.62, 9.05], [4.95, 8.31, 9.46], [6.0, 5.09, 3.53], [5.6, 10.37, 7.88], [1.48, 5.17, 0.23], [9.2, 6.23, 1.36]], "Ti": [[0.13, 6.72, 0.46], [4.39, 0.25, 1.32], [10.36, 8.14, 8.56], [7.1, 8.61, 3.76], [4.39, 8.89, 7.75], [7.89, 3.64, 10.49], [1.92, 3.46, 7.51], [5.85, 6.81, 9.15], [0.8, 3.47, 10.2], [4.9, 3.73, 5.43], [4.39, 9.55, 4.48], [3.17, 6.02, 0.26], [2.53, 0.89, 9.4], [0.76, 6.33, 3.81], [2.27, 8.59, 1.56], [10.09, 9.58, 3.99], [1.59, 9.86, 6.97], [9.97, 4.25, 5.5], [5.76, 3.37, 2.25], [9.5, 0.69, 9.46], [2.68, 3.18, 2.64]], "Zr": [[7.51, 3.14, 7.15], [7.95, 8.85, 0.73], [2.5, 6.7, 6.3], [0.32, 1.19, 1.89], [6.38, 0.94, 9.5], [7.87, 5.84, 2.89], [5.85, 6.63, 5.81], [3.97, 5.89, 3.27], [7.56, 9.46, 7.04], [7.74, 1.25, 4.56]]}}, "density": {"method": "The volume that VASP's r²SCAN+rVV10 gave after the learned potential's quench.", "known_error": "It was 4% from the measured density (root mean square) in 45 oxide glasses and dense films.", "g_per_cm3": 4.42}, "thermal_conductivity": {"method": "Calculated by the harmonic theory of Allen and Feldman, in r²SCAN+rVV10 without spin, by our plane-wave PAW DFT code. That relaxed the cell's atoms again at its volume, to 0.003 eV/Å, and found its force constants by perturbation theory, at 500 eV and Γ. They were interpolated to 4×4×4 wavevectors, with the long-ranged forces of the Born charges. A mode's diffusivity sums its couplings to the others by the heat flux, and we gave that sum's delta function a Gaussian's standard deviation of 1.2 meV, which is four spacings of the lower half of the modes. The modes have Bose–Einstein statistics, and the structure is frozen at every temperature. Anharmonicity, the long free paths of sound waves, any electrons' heat and a film's interfaces are left out.", "known_error": "It usually reads low, and it failed its check on films. For about 55 bulk oxide glasses at room temperature, it gave a median 0.8 of the measured value, and 0.65 to 1.1 for eight in ten. About a quarter of those were measured as diffusivities, which we multiplied by our own heat capacities. For 19 oxide and nitride films the median was 0.8 too, but that range was 0.5 to 1.6, and it predicted the changes between one laboratory's films no better than assuming none. In–Zn and In–Ga–Zn oxides read 0.45 to 0.75, and no oxide of Hf or Zr could be checked. Other temperatures are nearly unchecked, and the cold values can be much lower still, as Si₃N₄'s was at 100 K.", "at_300_k_w_per_m_k": 1.16, "along_x_y_and_z_at_300_k_w_per_m_k": [1.21, 1.16, 1.12], "by_temperature_w_per_m_k": {"100 K": 0.525, "150 K": 0.772, "200 K": 0.95, "250 K": 1.07, "300 K": 1.16, "400 K": 1.27, "500 K": 1.33, "600 K": 1.37}}, "dielectric_response": {"method": "Perturbation theory in r²SCAN+rVV10 by our DFT code, on a shifted 2×2×2 mesh, with the ions' part from the harmonic modes at Γ. One soft mode can dominate that part in a cell.", "known_error": "These weren't themselves checked against measurements. In 356 oxide cells both constants were a median 2% above those of a method in VASP, whose static constant erred by about 25% against measured oxides. That one was 1.6 to 1.8 times too high for five of nine films with much La or Zr, and only 0.4 to 0.6 of the four highest measured constants, those of Nb₂O₅, SrTa₂O₆, LaLuO₃ and a bismuth borate.", "electronic_dielectric_constant": 5.07, "static_dielectric_constant": 25.2, "mean_born_charges_e": {"Mg": 2.32, "O": -2.53, "Ti": 4.97, "Zr": 5.36}}, "run_times": ["r²SCAN+rVV10 relaxation, perturbation theory with a field and Allen–Feldman sums in our DFT code (101 atoms): 536 s on 16 vCPUs (AMD EPYC)."]}